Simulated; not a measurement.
{"formula": "PbMnIrO6", "space_group": "P-31c", "property": "relaxed structure and formation energy", "method": {"name": "r²SCAN+U (U = 1.7 eV on Mn)", "program": "dft", "known_error": "On oxides and halides with a U in our tests, it missed measured formation enthalpies by 0.03 eV per atom and volumes by 1% on average. Its competing phases and elements may have used any of our builds. Put on one zero, their energies agreed within 0.13 meV per atom in nine of ten, but about one magnetic run in fifty ended in another state."}, "notes": ["A learned potential took the relaxation's first steps, and DFT finished it. No distortion of lower symmetry was looked for, except any that an order of spins or orbitals brings, so the crystal may be unstable against one.", "The values with spin–orbit coupling rest on a further run, with no atom moved and the spins started along c. All the others leave it out. In our tests on four compounds of Pb, formation energies lay 0.12 eV per atom below measured enthalpies on average without the coupling, and 0.03 below with it.", "The hull is built from a list of measured and predicted phases of these elements, in the same method. Most of those were relaxed by a learned potential and then loosely by DFT, which in a few left the potential's cell as it was.", "The energies of the metals with a U, and of O₂, F₂ and Cl₂, each have a shift that is fitted to measured formation enthalpies.", "The formation energy is relative to fcc Pb, Mn's fitted energy, fcc Ir and O₂'s fitted energy.", "Our list of phases has no other structure of this formula, so none was compared.", "With spin–orbit coupling a gap in r²SCAN+U is usually too narrow, so it needn't be nearer the real one than the gap without.", "The magnetic orders were compared without spin–orbit coupling, which is strong on Ir, and can change which is lowest.", "r²SCAN+U can choose the wrong magnetic order, or give one to a crystal that really has none."], "caution": "Some of these results are doubtful; see the notes after them.", "values": {"formation_energy_eV_per_atom": -1.313, "energy_above_hull_meV_per_atom": 31, "band_gap_eV": 0.12, "gap_is_direct": false, "least_direct_gap_eV": 0.17, "density_g_per_cm3": 7.77, "volume_Å3_per_atom": 13.06, "magnetic_order": "antiferromagnetic", "kind_of_order_is_decided_in_this_method": true, "net_moment_μB_per_formula_unit": 0.0, "formation_energy_with_spin_orbit_eV_per_atom": -1.286, "band_gap_with_spin_orbit_eV": 0.0, "dimensions_of_bonding": 3, "is_polar": false, "nearest_neighbours_Å": {"Mn–O": 1.9, "Ir–O": 1.93, "Pb–O": 2.48}, "neighbours": {"Pb": "6 O at 2.48 Å [PbO₆ octahedron, angles 85 to 95°]", "Mn": "6 O at 1.90 Å [MnO₆ octahedron, angles 80 to 96°]", "Ir": "6 O at 1.93 Å [IrO₆ octahedron, angles 79 to 96°]", "O": "1 Mn at 1.90 Å, 1 Ir at 1.93 Å (Mn–O–Ir 101°) and 1 Pb at 2.48 Å"}, "shortest_distances_of_other_pairs_Å": {"Mn–Ir": 2.95, "Pb–Mn": 3.93, "Pb–Ir": 3.93}, "lowest_mixture_of_other_formulas": [{"formula": "PbMn2O6", "space_group": "P-31m", "share_of_atoms": 0.5, "formation_energy_eV_per_atom": -1.608, "structure_is_from": "Alexandria"}, {"formula": "Pb2Ir2O7", "space_group": "Fd-3m", "share_of_atoms": 0.306, "formation_energy_eV_per_atom": -1.196, "structure_is_from": "the Materials Project"}, {"formula": "IrO2", "space_group": "P4_2/mnm", "share_of_atoms": 0.167, "formation_energy_eV_per_atom": -1.048, "structure_is_from": "the Materials Project"}, {"formula": "O2", "share_of_atoms": 0.028}], "energy_above_that_mixture_meV_per_atom": 31}, "structure": {"cell": {"a": 5.102, "c": 10.427}, "sites": [["Pb", "2b", 0, 0, 0], ["Mn", "2c", "1/3", "2/3", 0.25], ["Ir", "2d", "2/3", "1/3", 0.25], ["O", "12i", 0.0047, 0.3801, 0.1492]], "relaxed_in": "r²SCAN+U (U = 1.7 eV on Mn)", "before_relaxation": {"source": "a calculated one from the Alexandria database", "space_group": "P-31c", "cell": {"a": 5.177, "c": 10.204}, "sites": [["Pb", "2b", 0, 0, 0], ["Mn", "2c", "1/3", "2/3", 0.25], ["Ir", "2d", "2/3", "1/3", 0.25], ["O", "12i", 0.0029, 0.3741, 0.1454]]}}, "notes_on_the_results": {"notes": ["Through its 6 O, Pb shares corners with 6 Mn and 6 Ir. Through its 6 O, Mn shares edges with 3 Ir, and corners with 6 Pb. Through its 6 O, Ir shares edges with 3 Mn, and corners with 6 Pb.", "Occupations of the d shells' natural orbitals, out of 1 for each spin, with U = 1.7 eV on Mn: Mn, majority 0.99, 0.98 × 2, 0.50 × 2 and minority 0.31 × 2, 0.14 × 2, 0.11.", "The electrons with a U may settle in several states, and this is the lowest that a search found in this cell.", "The band gap is indirect, from Γ to a point near k = (0.21, 0, 0). The least direct gap lies at Γ. Here k is in the reciprocal axes of the conventional cell.", "With spin–orbit coupling any gap is at most 0.05 eV.", "The crystal has moments on Ir, which has no U, and in our tests on such compounds so narrow a gap in r²SCAN+U was typically a seventh of HSE06's."]}, "run_times": {"relaxation_and_ground_state": ["The learned potential PET-OMat, first guess at the structure, which DFT may not use (18 atoms): 8 s on 4 vCPUs (AMD EPYC).", "r²SCAN+U single point, 20 runs (18 atoms): from 17 s (32 k-points, spin-polarised, light settings) to 67 s (48 k-points, spin-polarised) on 4 vCPUs (Intel Xeon), summing to 13 min.", "r²SCAN+U single point, 28 runs (spin-polarised): from 5 s (18 atoms, 150 k-points, light settings) to 65 s (36 atoms, 96 k-points, light settings) on 16 vCPUs, summing to 11 min.", "r²SCAN+U search for the lowest filling of the orbitals, 2 runs (18 atoms, 12 k-points, spin-polarised, light settings): 25 s to 2.4 min each on 4 vCPUs (Intel Xeon).", "r²SCAN+U relaxation, 2 runs (18 atoms, 256 k-points, spin-polarised): 20 s (8 steps) and 21 s (7 steps) on 16 vCPUs (AMD EPYC).", "r²SCAN+U single point with band energies, 2 runs (18 atoms, 256 k-points, spin-polarised): 21 s (bands at 15 k-points) and 44 s (bands at 87 k-points) on 16 vCPUs (Intel Xeon).", "r²SCAN+U single point with band energies (18 atoms, 75 k-points, bands at 11 k-points, spin-polarised): 35 s on 4 vCPUs (Intel Xeon).", "r²SCAN+U+SOC single point with band energies, 2 runs (18 atoms, 75 k-points): 32 s (with a search for the band edges over many further k-points) and 79 s (bands at 11 k-points) on 16 vCPUs (Intel Xeon).", "Together these used 5.0 vCPU-hours."]}}